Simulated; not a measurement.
{"formula": "ZnS", "space_group": "P3m1", "property": "lattice thermal conductivity", "of": {"temperature_K": 300}, "method": {"name": "the phonons' Boltzmann equation with three-phonon, four-phonon and isotope scattering, and wave-like tunnelling between branches, on forces from r²SCAN", "program": "The DFT code, phono3py 4.13 and FourPhonon 1.3, with our own scripts for the force constants", "known_error": "In our test of r²SCAN near 300 K on 44 crystals that are bonded in three dimensions, it lay typically 13% above single crystals' measured values and 50% above polycrystals', and one in ten was off by a factor of 2."}, "notes": ["The conductivity is a mean over directions, for the perfect lattice as it is at 0 K, whether or not that survives to this temperature.", "The force constants were fitted to the forces in 50 randomly displaced supercells, with Born charges found by perturbation theory with r²SCAN.", "The strongest bonds set the cubic forces' share, which says little of a loosely held atom.", "The carriers' medians are weighted by the heat that each mode carries, and that of the free path needn't be the product of the other two. These medians follow whichever modes still carry the heat, so more scattering can raise them.", "Branches are counted from the lowest at each wavevector.", "The phonons' mesh has 243 wavevectors, and a listed mode's share of the heat is that of all its equivalent wavevectors together. The modes nearest Γ also stand for the longer waves that the mesh misses, so their shares, and those of the lowest frequencies, depend on the mesh. The four-phonon rates are sampled at random, so the lifetime and share of a mode that is scattered mostly that way can be far off.", "Tunnelling between branches is in the conductivity, and is left out of the shares of the heat and of the medians.", "Wavevectors q are in the reciprocal axes of the conventional cell.", "The remaining notes are on the crystal's structure and ground state.", "The gap in r²SCAN is typically 20 to 30% too narrow, by our tests."], "caution": "Some of these results are doubtful; see the notes after them.", "structure": {"cell": {"a": 3.809, "c": 43.622}, "sites": [["Zn", "1a", 0, 0, 0], ["Zn", "1a", 0, 0, 0.143], ["Zn", "1a", 0, 0, 0.2861], ["Zn", "1a", 0, 0, 0.5003], ["Zn", "1a", 0, 0, 0.7144], ["Zn", "1b", "1/3", "2/3", 0.0714], ["Zn", "1b", "1/3", "2/3", 0.2145], ["Zn", "1b", "1/3", "2/3", 0.3575], ["Zn", "1b", "1/3", "2/3", 0.6431], ["Zn", "1b", "1/3", "2/3", 0.8572], ["Zn", "1c", "2/3", "1/3", 0.4289], ["Zn", "1c", "2/3", "1/3", 0.5718], ["Zn", "1c", "2/3", "1/3", 0.7858], ["Zn", "1c", "2/3", "1/3", 0.9287], ["S", "1a", 0, 0, 0.0535], ["S", "1a", 0, 0, 0.1966], ["S", "1a", 0, 0, 0.3397], ["S", "1a", 0, 0, 0.5539], ["S", "1a", 0, 0, 0.7679], ["S", "1b", "1/3", "2/3", 0.125], ["S", "1b", "1/3", "2/3", 0.2681], ["S", "1b", "1/3", "2/3", 0.411], ["S", "1b", "1/3", "2/3", 0.6966], ["S", "1b", "1/3", "2/3", 0.9108], ["S", "1c", "2/3", "1/3", 0.4823], ["S", "1c", "2/3", "1/3", 0.6253], ["S", "1c", "2/3", "1/3", 0.8393], ["S", "1c", "2/3", "1/3", 0.9822]], "relaxed_in": "r²SCAN", "starting_structure": "a calculated one from the Materials Project"}, "values": {"conductivity_W_per_m_K": 26, "conductivity_by_axis_W_per_m_K": null, "isotopically_pure_conductivity_W_per_m_K": 29, "conductivity_in_100_nm_grains_W_per_m_K": 9.1, "frequency_below_which_heat_is_carried_in_100_nm_grains_cm-1": {"50%": 74, "90%": 141}, "percent_of_heat_by_the_lowest_three_branches_in_100_nm_grains": 15, "lattice_thermal_diffusivity_mm2_per_s": 14, "isochoric_heat_capacity_MJ_per_m3_K": 1.91, "heat_carriers": {"median_free_path_nm": 280, "median_speed_km_per_s": 2.5, "median_lifetime_ps": 98, "percent_of_heat_capacity_that_carries_half_the_heat": 1.1}, "frequency_below_which_heat_is_carried_cm-1": {"50%": 61, "90%": 112}, "percent_of_heat_by_frequency_cm-1": {"0 to 40": 29, "40 to 60": 18, "60 to 80": 35, "80 to 100": 7, "100 to 120": 3, "120 to 140": 4, "over 140": 4}, "percent_of_heat_by_branch": {"1": 9, "2": 11, "3": 6, "4": 7, "5": 6, "6": 5, "7 to 84": 56}, "modes_that_carry_the_most_heat": [{"branch": 13, "at": "q = (1/9, 0, 0)", "equivalent_wavevectors": 6, "frequency_cm-1": 62, "speed_km_per_s": 4.6, "lifetime_ps": 85, "percent_of_heat": 3.8}, {"branch": 11, "at": "q = (1/9, 0, 1/3)", "equivalent_wavevectors": 6, "frequency_cm-1": 62, "speed_km_per_s": 3.9, "lifetime_ps": 110, "percent_of_heat": 3.2}, {"branch": 2, "at": "q = (1/9, 0, 0)", "equivalent_wavevectors": 6, "frequency_cm-1": 31, "speed_km_per_s": 2.5, "lifetime_ps": 220, "percent_of_heat": 2.7}, {"branch": 11, "at": "q = (0, 1/9, 1/3)", "equivalent_wavevectors": 6, "frequency_cm-1": 62, "speed_km_per_s": 3.7, "lifetime_ps": 100, "percent_of_heat": 2.7}, {"branch": 2, "at": "q = (0, 1/9, 1/3)", "equivalent_wavevectors": 6, "frequency_cm-1": 32, "speed_km_per_s": 2.5, "lifetime_ps": 220, "percent_of_heat": 2.5}, {"branch": 2, "at": "q = (1/9, 0, 1/3)", "equivalent_wavevectors": 6, "frequency_cm-1": 32, "speed_km_per_s": 2.5, "lifetime_ps": 210, "percent_of_heat": 2.4}, {"branch": 1, "at": "q = (1/9, 0, 1/3)", "equivalent_wavevectors": 6, "frequency_cm-1": 31, "speed_km_per_s": 2.6, "lifetime_ps": 170, "percent_of_heat": 2.2}, {"branch": 8, "at": "q = (0, 0, 1/3)", "equivalent_wavevectors": 2, "frequency_cm-1": 30, "speed_km_per_s": 5.9, "lifetime_ps": 230, "percent_of_heat": 2.2}], "heat_capacity_weighted_anharmonic_linewidth_percent_of_frequency": 1.8, "cubic_forces_at_classical_thermal_displacements_percent_of_harmonic": 20, "four_phonon_percent_of_heat_carrying_phonons_scattering": 18, "tunnelling_percent_of_conductivity": 2}, "measured": ["Measured on ZnS (cubic, F-43m): thermal conductivity 27 W/(m K) (single crystal, undoped).", "Measured on ZnS (phase not stated): thermal conductivity 27 W/(m K) (grade ZnS(m))."], "ground_state": {"method": "r²SCAN", "program": "dft", "energy_above_hull_meV_per_atom": 0, "magnetic_order": "none"}, "notes_on_the_results": {"notes": ["The values by direction aren't settled, since the mesh of phonons is too coarse for them.", "The conductivity would be 25% higher without four-phonon scattering, and 1% lower in the relaxation-time approximation.", "Our own correction for the longest sound waves, which phono3py's mesh samples poorly, gives 2% of the conductivity.", "The grains' walls are taken to scatter every phonon. The conductivity in grains includes 0.47 W/(m K) of tunnelling, which was calculated again with the walls' scattering added to the modes' widths.", "By the fitted force constants, the lowest optical mode at Γ is 20 cm⁻¹, moving the atoms mostly perpendicular to c, with 68% of its kinetic energy on Zn and 32% on S; and the lowest mode of the waves that double the cell, at A, is 10 cm⁻¹, moving the atoms mostly perpendicular to c, with 67% of its kinetic energy on Zn and 33% on S. Under 40 cm⁻¹ the fit can be off by tens of cm⁻¹, and can hide a weak instability. A mode can be low because its atoms are heavy, so these shares needn't show which atom is held most loosely.", "In its harmonic spectrum, by frozen waves, a mode at Γ or on the zone's boundary is too soft, beside the calculation's noise, to be sure of its frequency or that it's real."]}, "run_times": {"this_property": ["Drawing of randomly displaced supercells: 2 s on 4 vCPUs (Intel Xeon).", "r²SCAN single point, 54 runs: from 22 s (84 atoms, 9 k-points) to 94 s (140 atoms, 12 k-points) on 16 vCPUs (AMD EPYC), summing to 34 min.", "r²SCAN DFPT permittivity and Born charges with their ground state (28 atoms, 49 k-points, further k-points of its own for the field's response): 99 s on 16 vCPUs (AMD EPYC).", "phono3py and FourPhonon, phonon Boltzmann transport with three-phonon scattering and randomly sampled four-phonon processes, after a fit of force constants to given forces (28 atoms, 243 three-phonon q-points): 12 min on 16 vCPUs (AMD EPYC).", "Together these used 13 vCPU-hours."]}}